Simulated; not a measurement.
{"formula": "BiSnBS4", "space_group": "P2_1", "property": "point defect", "of": {"defect": "S vacancy", "site": ["S", "2a", 0.0967, 0.4801, 0.9218]}, "method": {"name": "HSE06 supercell at one k-point, with the atoms held where r²SCAN+rVV10 left them after a search in PBEsol, and corrected for its size", "program": "VASP 6.6.1, with our DFT code for the band gap and the permittivities, and pydefect 0.10.1 for the correction", "known_error": "Seven anion vacancies' levels were 0.5 eV from measured ones on average."}, "notes": ["Only the nearest neighbours are listed, so longer bonds may be left out.", "The remaining notes are on the crystal's structure and ground state.", "Without spin–orbit coupling, the gap in r²SCAN+rVV10 of a compound of Pb, Bi or Po can be far wider than the real one, as it is in PbTe and Bi₂Te₃.", "With spin–orbit coupling a gap in r²SCAN+rVV10 is usually too narrow, so it needn't be nearer the real one than the gap without."], "caution": "Some of these results are doubtful; see the notes after them.", "values": {"host_band_gap_eV": 2.05, "stable_charges": [2, 1, 0], "further_charges_may_be_stable": true, "transition_levels": [{"charges": "+2/+1", "above_valence_band_eV": 0.8, "below_conduction_band_eV": 1.25}, {"charges": "+1/0", "above_valence_band_eV": 0.82, "below_conduction_band_eV": 1.23}]}, "structure": {"cell": {"a": 5.979, "b": 6.267, "c": 9.124, "beta": 107.63}, "sites": [["Bi", "2a", 0.1919, 0, 0.355], ["Sn", "2a", 0.2301, 0.0724, 0.9426], ["B", "2a", 0.3468, 0.4963, 0.3032], ["S", "2a", 0.0651, 0.4929, 0.3398], ["S", "2a", 0.0967, 0.4801, 0.9218], ["S", "2a", 0.4931, 0.251, 0.2826], ["S", "2a", 0.5035, 0.7403, 0.2988]], "relaxed_in": "r²SCAN+rVV10", "starting_structure": "a guess, made by putting other elements into another crystal's structure, and relaxing or resizing it with learned potentials"}, "ground_state": {"method": "r²SCAN+rVV10", "program": "our DFT code", "energy_above_hull_meV_per_atom": 0, "magnetic_order": "none"}, "notes_on_the_results": {"notes": ["Charges from +2 to 0 were calculated, in a supercell of 56 atoms whose images lie 11.2 Å apart. There, at one mean-value k-point, away from Γ, VASP relaxed nine defect structures with PBEsol, and then, with r²SCAN+rVV10, the best at each charge that the defect held. A relaxation stops, often at its first step in the second functional, once it is predicted to gain under 4 meV more in the first or 8 meV in the second, and that gain is counted. One that runs out of steps may have up to 50 meV left. The size correction (after Kumagai and Oba) uses a static permittivity of 11 to 56 by axis. Of three sites it is on the one that is lowest at a charge of +2, by 0.67 and 0.76 eV in PBEsol. Its other charges were started only there, and on another site its levels may differ. Of the four sites that S has, only three were calculated.", "VASP then ran HSE06 on three of the defect's structures and on the perfect cell, with the atoms held. Those are the states that were stable in r²SCAN or might become so, and the hybrid hasn't tested any other charge. The valence-band top is the perfect cell's highest level, moved by r²SCAN's step from its k-point to the true top, and the gap of 2.1 eV is HSE06's by our DFT code. These values leave out spin–orbit coupling, which narrows the ground state's gap by 0.18 eV.", "As the Fermi level rises through the gap, the defect's charge seems to go from +2 to +1, then 0. (+2/+1) lies 0.80 eV above the valence-band top and 1.25 eV below the conduction-band bottom. (+1/0) lies 0.82 eV above the valence-band top and 1.23 eV below the conduction-band bottom. No negative state was found to be stable in the gap.", "Counting from the valence-band top, the study from r²SCAN+rVV10's energies, in the same gap, has (+2/+1) at 0.75 eV; (+1/0) at 0.82 eV.", "At a charge of +2, one Sn atom nearby moves 1.1 Å away from the site, and then has 4 S at 2.63 to 3.08 Å. At a charge of +1, with one unpaired electron and 81% of the atoms' spin on one Bi, one Sn atom nearby moves 1.1 Å away from the site, and then has 4 S at 2.65 to 3.17 Å. At a charge of 0, one Sn atom nearby moves 1.1 Å away from the site, and then has 4 S at 2.65 to 3.19 Å.", "No run was made at a negative charge, since the search stops where PBEsol shows no level of the defect's own for more electrons, so such a state isn't ruled out.", "The study in r²SCAN has these doubts, which the hybrid hasn't tested. A separate search, for the crystal's doping limits, found this defect lower, with a formation energy at the valence-band top of 3.05 eV at a charge of −1 and 4.24 eV at −2, though perhaps on another site. So a stable charge or a level may be missing or wrong here.", "The charge +1 is stable by only 0.01 eV, which is within this method's error, so it may not be stable at all."]}, "run_times": {"this_property": ["Our DFT code, r²SCAN single point, 2 runs (14 atoms): 10 s (30 k-points) and 26 s (120 k-points) on 4 vCPUs (AMD EPYC).", "Our DFT code, r²SCAN single point with band energies (14 atoms, 30 k-points, bands at 100 k-points): 16 s on 16 vCPUs (AMD EPYC).", "Our DFT code, r²SCAN single point with band energies, 2 runs (14 atoms, 30 k-points): 22 s (bands at 35 k-points) and 26 s (bands at 40 k-points) on 4 vCPUs (AMD EPYC).", "Our DFT code, HSE06 single point with band energies (14 atoms, 30 k-points, bands at 5 k-points): 88 s on 16 vCPUs (AMD EPYC).", "Our DFT code, r²SCAN single point with band energies (14 atoms, 60 k-points, bands at 4 k-points): 20 s on 4 vCPUs (AMD EPYC).", "Our DFT code, r²SCAN DFPT Γ-point phonons, permittivity and Born charges with their ground state (14 atoms, 60 k-points, further k-points of its own for the field's response): 61 s on 16 vCPUs (AMD EPYC).", "Our DFT code, r²SCAN DFPT Γ-point phonons with their ground state (14 atoms, 200 k-points): 87 s on 16 vCPUs (AMD EPYC).", "pydefect, finite-size charge corrections, 10 runs: 2 to 3 s each on 4 vCPUs, summing to 27 s.", "Its runs, timed or not, include those on the perfect crystal, and the semilocal search for the defect's structures."]}}